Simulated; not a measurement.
{"formula": "C6H11NO4", "space_group": "C2", "property": "spin–orbit splittings at the band edges", "method": {"name": "r²SCAN with spin–orbit coupling", "program": "dft", "known_error": "In our tests on 11 semiconductors with no atom heavier than tellurium, r²SCAN's split-off energies were typically 5% under the measured ones (in Carrier and Wei, arXiv:cond-mat/0403409), while its gaps are usually too narrow, and its spin splittings have had only one test against measurement (Sakano et al., arXiv:1205.3005)."}, "notes": ["The bands, and so the gap, were made self-consistent with spin–orbit coupling, with no atom moved.", "Coordinates of k are in the reciprocal axes of the conventional cell.", "The remaining notes are on the crystal's structure and ground state.", "In a crystal of molecules, the gap in r²SCAN+rVV10 was typically 35 to 45% narrower than by G₀W₀ in our tests."], "structure": {"cell": {"a": 10.206, "b": 4.518, "c": 15.824, "beta": 102.1}, "sites": [["C", "4c", 0.051, 0, 0.2739], ["C", "4c", 0.0849, 0.1328, 0.7665], ["C", "4c", 0.1264, 0.1833, 0.3475], ["C", "4c", 0.1524, 0.9762, 0.8496], ["C", "4c", 0.1596, 0.7978, 0.5697], ["C", "4c", 0.2162, 0.6299, 0.1101], ["H", "4c", -0.0049, 0.806, 0.9011], ["H", "4c", 0.0099, 0.1787, 0.9087], ["H", "4c", 0.04, 0.7776, 0.2993], ["H", "4c", 0.0715, 0.3656, 0.7814], ["H", "4c", 0.0581, 0.727, 0.5696], ["H", "4c", 0.1148, -0.0226, 0.2269], ["H", "4c", 0.1205, -0.0432, 0.9757], ["H", "4c", 0.1715, 1.0352, 0.5815], ["H", "4c", 0.1517, 0.1268, 0.721], ["H", "4c", 0.1731, 0.7445, 0.8387], ["H", "4c", 0.1866, 0.7402, 0.5087], ["O", "4c", 0.0764, 0.3548, 0.3906], ["O", "4c", 0.1088, 0.5195, 0.1236], ["O", "4c", 0.2263, 0.863, 0.0689], ["O", "4c", 0.2416, 0.6338, 0.6397], ["N", "4c", 0.0632, -0.0161, 0.9131]], "relaxed_in": "r²SCAN+rVV10", "starting_structure": "a measured one from the Crystallography Open Database"}, "values": {"r²SCAN_gap_without_the_coupling_eV": 5.13, "r²SCAN_gap_with_the_coupling_eV": 5.13, "valence_top_at": "zone-boundary point k = (1, 0, 0)", "conduction_bottom_at": "zone-boundary point k = (1, 0, −0.5)", "valence_spin_splitting_meV": 0, "valence_spin_splitting_coefficient_α_eV_Å": "under 0.05", "conduction_spin_splitting_meV": 0, "conduction_spin_splitting_coefficient_α_eV_Å": "under 0.05"}, "ground_state": {"method": "r²SCAN+rVV10", "program": "dft", "energy_above_hull_meV_per_atom": 137, "magnetic_order": "none"}, "notes_on_the_results": {"notes": ["Without the coupling, neither edge is a threefold level that lies clear of the other bands, so no split-off energy is given.", "Spins at the valence edge: the band's two branches lie within 1 meV of each other. Near the zone-boundary point k = (1, 0, 0) they have no splitting that is linear in k, or one with a coefficient under 0.05 eV Å. The fit gives about 0.015, which is too small to be resolved here.", "Spins at the conduction edge: the band's two branches lie within 1 meV of each other. Near the zone-boundary point k = (1, 0, −0.5) they have no splitting that is linear in k, or one with a coefficient under 0.05 eV Å.", "The remaining notes are on the crystal's structure and ground state.", "Its volume ends 9% smaller and its cell's c ends 8% shorter than in the measured structure from which it began. The calculation leaves out thermal and zero-point expansion."]}, "run_times": {"this_property": ["r²SCAN single point (44 atoms, 30 k-points): 17 s on 4 vCPUs (Intel Xeon).", "r²SCAN single point (44 atoms, 120 k-points): 25 s on 16 vCPUs (Intel Xeon).", "r²SCAN single point with band energies, 2 runs (44 atoms, 30 k-points): 10 s (bands at 30 k-points) and 19 s (bands at 64 k-points) on 16 vCPUs.", "r²SCAN+SOC single point with band energies (44 atoms, 30 k-points, with a search for the band edges over many further k-points): 2.3 min on 16 vCPUs (Intel Xeon).", "Together these used 52 vCPU-minutes."]}}